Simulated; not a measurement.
{"formula": "KBiMgBr6", "space_group": "P312", "property": "refractive index and optical absorption", "method": {"name": "r²SCAN with spin–orbit coupling, by independent particles, with the shift that would give HSE06's gap without the coupling, and without excitons, local fields or phonons", "program": "dft", "known_error": "In our tests it missed 15 measured gaps of compounds of Tl, Pb or Bi by 0.4 eV on average, mostly too low, and eight refractive indices were 4% too high."}, "notes": ["Each transition is smeared by 0.1 eV, which limits how well an onset is placed.", "The remaining notes are on the crystal's structure and ground state.", "Without spin–orbit coupling, the gap in r²SCAN+rVV10 of a compound of Pb, Bi or Po can be far wider than the real one, as it is in PbTe and Bi₂Te₃.", "With spin–orbit coupling a gap in r²SCAN+rVV10 is usually too narrow, so it needn't be nearer the real one than the gap without."], "structure": {"cell": {"a": 7.152, "c": 6.896}, "sites": [["K", "1a", 0, 0, 0], ["Bi", "1d", "1/3", "2/3", 0.5], ["Mg", "1f", "2/3", "1/3", 0.5], ["Br", "6l", 0.3781, 0.02, 0.2693]], "relaxed_in": "r²SCAN+rVV10", "starting_structure": "a calculated one from the Alexandria database"}, "values": {"refractive_index_at_long_wavelengths": 2.0, "electronic_permittivity": 3.99, "refractive_index_at_589_nm": 2.12, "refractive_index_at_589_nm_by_polarisation": {"across c": 2.15, "along c": 2.06}, "birefringence_at_long_wavelengths": 0.062, "birefringence_at_589_nm": 0.08, "abbe_number": 9.3, "onset_of_direct_absorption_at_1_per_μm_eV": 3.13, "onset_above_band_gap_eV": 0.02, "onset_of_direct_absorption_at_10_per_μm_eV": 3.29, "direct_absorption_at_589_nm_per_μm": 0, "efficiency_of_an_ideal_solar_cell_0.5_μm_thick_by_direct_absorption_percent": 3.2}, "ground_state": {"method": "r²SCAN+rVV10", "program": "dft", "energy_above_hull_meV_per_atom": 21, "magnetic_order": "none"}, "notes_on_the_results": {"notes": ["Every transition is moved up by 0.45 eV, which without the coupling would make the least direct gap 4.31 eV, as in HSE06. The coupling narrows r²SCAN's least direct gap by 1.18 eV, to 2.68 eV, which the shift makes 3.13 eV. It narrows r²SCAN's band gap by 1.18 eV, and the same change turns the 4.29 eV in HSE06 into 3.12 eV.", "The polarisations' onsets lie close together: their spread, from where one reaches 1 per μm to where all do, is 0.02 eV.", "Up to 10 eV, the mean ε₂, smoothed by 0.1 eV, has peaks of 4.2 at 3.5 eV, 3.0 at 4.4 eV, 3.9 at 5.3 eV and 4.3 at 6.1 eV.", "Sunlight (AM1.5G) offers 1.3 mA/cm² above the band gap of 3.12 eV, of which a film 500 nm thick on a mirror, with no reflection at its front, absorbs 1.2. With only the radiative loss of a perfect absorber with that gap, a film's efficiency would be 3.2%.", "Without the coupling, by the same functional and shift, absorption would reach 1 per μm at 4.31 eV, which is 0.02 eV above its band gap of 4.29 eV; the index at 589 nm would be 2.03; the Abbe number would be 16.5; a film's efficiency would be 0.0%."]}, "run_times": {"this_property": ["r²SCAN single point, 2 runs (9 atoms): 12 s (4×4×4 k-mesh) and 20 s (150 k-points) on 4 vCPUs (Intel Xeon).", "r²SCAN single point with band energies, 2 runs (9 atoms, 4×4×4 k-mesh): 28 s (bands at 29 k-points) and 30 s (bands at 36 k-points) on 4 vCPUs (Intel Xeon).", "HSE06 single point with band energies (9 atoms, 3×3×3 k-mesh, bands at 8 k-points): 45 s on 16 vCPUs (Intel Xeon).", "r²SCAN+SOC single point with band energies (9 atoms, 4×4×4 k-mesh, with a search for the band edges over many further k-points): 15 s on 16 vCPUs (Intel Xeon).", "r²SCAN+SOC single point with independent-particle optics (9 atoms, 4×4×4 k-mesh, 16×16×16 k-mesh for the optics, 182 bands): 11 min on 16 vCPUs (Intel Xeon).", "r²SCAN single point with independent-particle optics (9 atoms, 4×4×4 k-mesh, 16×16×16 k-mesh for the optics, 91 bands): 2.4 min on 16 vCPUs (Intel Xeon).", "r²SCAN single point with independent-particle optics (9 atoms, 4×4×4 k-mesh, 91 bands, k·p interpolation between the k-points): 50 s on 4 vCPUs (Intel Xeon).", "Together these used 3.9 vCPU-hours."]}}